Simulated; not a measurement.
{"formula": "SrCaFeNbO6", "space_group": "F-43m", "property": "effective masses", "method": {"name": "r²SCAN+U without spin–orbit coupling or phonons, as the bare bands' conductivity masses, averaged over each edge's carriers at 300 K", "program": "The DFT code and BoltzTraP2 26.3.1", "known_error": "We have no test on magnets, whose masses depend strongly on the functional and the U."}, "notes": ["The distance to the next band is the least at one k-point, among the states within 0.1 eV of the edge.", "The masses are averaged over magnetic domains.", "The moments are held in their order, which a real crystal may have lost at 300 K. Another order, even of nearly the same energy, can halve or double a heavy mass.", "These masses can depend strongly on the U, and with the same U two codes differed by a quarter in one of our tests. Real carriers in such a crystal may hop as small polarons, which are left out.", "The remaining notes are on the crystal's structure and ground state.", "In our tests on oxides, the gap in r²SCAN with a U missed measured ones by 0.5 eV on average, and was about as often too wide as too narrow.", "r²SCAN+U can choose the wrong magnetic order, or give one to a crystal that really has none."], "values": {"electron_mass_mₑ": 1.9, "electron_density_of_states_mass_mₑ": 4.0, "effective_density_of_conduction_states_at_300_K_per_cm3": 2e+20, "distance_to_the_next_conduction_band_of_its_spin_eV": 0.0, "hole_mass_mₑ": 1.6, "hole_density_of_states_mass_mₑ": 6.1, "effective_density_of_valence_states_at_300_K_per_cm3": 3.8e+20, "distance_to_the_next_valence_band_of_its_spin_eV": 0.0}, "structure": {"cell": {"a": 7.909}, "sites": [["Sr", "4a", 0, 0, 0], ["Ca", "4b", 0.5, 0.5, 0.5], ["Fe", "4c", 0.25, 0.25, 0.25], ["Nb", "4d", 0.75, 0.75, 0.75], ["O", "24g", 0.5013, 0.25, 0.25]], "relaxed_in": "r²SCAN+U (U = 2.5 eV on Fe)", "starting_structure": "a calculated one from the Materials Project"}, "ground_state": {"method": "r²SCAN+U", "program": "dft", "energy_above_hull_meV_per_atom": 59, "magnetic_order": "antiferromagnetic"}, "notes_on_the_results": {"notes": ["Two bands of one spin meet at the valence top.", "The magnetic cell is twice as large as the crystal's primitive cell. That folds the bands, so the next band can be the same one, brought from another wavevector."]}, "run_times": {"this_property": ["r²SCAN+U single point with band energies, 7 runs (20 atoms, 196 k-points, spin-polarised): from 15 s (bands at 1 k-point) to 2.6 min (bands at 320 k-points) on 16 vCPUs (AMD EPYC), summing to 10 min.", "BoltzTraP2, band interpolation and Boltzmann transport (20 atoms, 18 bands, 679 irreducible k-points): 31 s on 4 vCPUs (AMD EPYC).", "Together these used 2.7 vCPU-hours."]}}